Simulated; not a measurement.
{"title": "InCl leaving (*P)₂(*PH)InCl, on bare InP(110) (after 1 HCl)", "sort": "desorption of a product", "process": "chemical etching, by neutral molecules or atoms in a vacuum, with no ions, light or solvent", "equation": "(*P)₂(*PH)InCl → the surface without it + InCl(g)", "notation": "A star marks an atom that is bound to the rest of the solid, a dot a dangling bond, and (g) one molecule or atom in the gas.", "surface": "bare InP(110). The surface had already been through *In + *P + HCl(g) → *In–Cl + *P–H. Each earlier step gave the lowest such product that a search found, whatever its barrier.", "series": [{"series": "A surface atom desorbs with its end groups (the earlier steps: 1 × HCl on one cation; what leaves with it: Cl)", "what_changes": "the surface and its site", "here": "bare InP(110); In"}, {"series": "A surface atom desorbs with its end groups (the surface: bare InP(110); the earlier steps: 1 × HX on one In; what leaves with it: X; the atom: In)", "what_changes": "the halogen X", "here": "Cl"}], "method": {"slab": "The slab was cut from the bulk crystal, with 5 atomic layers and a bare, relaxed back. The lowest 2 are held. For this record DFT relaxed all but the 24 held atoms of the slab's 62 (In₃₀P₃₀HCl), in a periodic cell of 12.49 by 11.77 Å at 90° (1.47 nm²) that is 25 Å high.", "dft": "Plane-wave PAW DFT, with a cutoff of 510 eV (around which the plane waves fade out), a 2×2 mesh of k-points shifted from Γ by 0.5 and 0.5 of a step, Gaussian smearing of 0.01 eV and a dipole correction. Each gas is one molecule in a box, at the same cutoff. Structures were converged on r²SCAN+rVV10's own forces, to 0.03 eV/Å unless a doubt says otherwise, by our optimiser, in which a learned potential only chooses the next point. Each energy is then a single point with a search for lower electronic states, magnetic ones included. The values in HSE06-D3(BJ), rev-vdW-DF2, RPBE and ωB97M-V are such single points on r²SCAN+rVV10's structures, and not those methods' own minima or saddles. RPBE has no dispersion term, so can put a state that dispersion binds, as it does a large adsorbed molecule, far too high.", "search": "Paths were searched with the potential PET-MAD (PET-MAD-S 1.6, learned from r²SCAN without spin), with D3(BJ) added. From 1 choice of reacting atoms it relaxed 283 poses with the bonds half made, tried to climb from 3 of them to saddles, and drove the bonds from 30 other starts, and found 27 paths, repeats included. 2 of the lowest paths were then tried in DFT. A path, or another reaction altogether, may exist. Beside those counts, a second search from 21 new starts, with another learned potential, offered DFT two further paths. The lowest product was also sought by a second search, from new starts.", "zero_point_terms": "They are harmonic, from the vibrations of 13 atoms at and around the reacting bonds, with all the others held."}, "known_errors": ["This sort of step hasn't been checked against measurements. Where 17 saddles from the same search were set against experiments, mostly for small molecules on silicon and metals, r²SCAN+rVV10's energy from the gas was off by 0.38 eV on average (70% of their mean size), and too low in 16.", "In a random 44 steps with a whole barrier, a harder search from another seed moved that by a mean 0.04 eV (3%), and lowered no highest saddle by over 0.05 eV, but in two it found only a barrier 0.3 or 0.5 eV (5 or 48%) higher. Of eight with a partial or stray path, it lowered one by 1.05 eV (75% of those barriers' mean). Of 11 with no barrier, it gave a saddle in one. ", "Energies are electronic ones, extrapolated to no smearing, with no zero-point, thermal or entropy terms and no spin–orbit coupling. They hold for this slab and coverage, and the slab's size wasn't varied for this case.", "A surface that earlier steps prepared may not be in its lowest form. "], "reacting_bonds": {"mechanism_searched": "The reacting In atom and its Cl are drawn away from every atom that holds them. They may rest on others before they desorb.", "where_the_product's_search_began": "directly", "bonds_to_break": ["In49–P43", "In49–P55", "In49–P59"]}, "outcome": "No path for this step was found, so the barrier is unknown. The search ended thus: “The search hadn't ended after 540 DFT calculations.” The product is the lowest that a separate search with the potential found, relaxed by DFT.", "values": [{"quantity": "barrier", "definition": "No path was found.", "eV": null}, {"quantity": "reaction energy", "definition": "The energy of the products apart less that of the surface before the step. It's negative where the step releases energy. The surface after is the lowest of 2 relaxed forms.", "eV": {"r²SCAN+rVV10": 2.95, "HSE06-D3(BJ)": 3.22, "rev-vdW-DF2": 2.2, "RPBE": 1.56, "ωB97M-V": 3.08}, "agreement": "The slab's 4 methods with dispersion agree on the sign, and span 1.02 eV, or 35% of r²SCAN+rVV10's value. RPBE, without dispersion, has the same sign as r²SCAN+rVV10.", "zero_point_term_to_add_eV": {"r²SCAN+rVV10": -0.06}}], "states": {"about": "All of these are r²SCAN+rVV10's, unless a key names another method. An atom's number is its place in the cell, and a bonded neighbour is any atom within about 1.3 times the sum of the covalent radii, which at a saddle can be a mere contact. Energies count from the surface before the step, with any arriving gas far away. Stiff vibrations are the harmonic ones above 1300 cm⁻¹, of the atoms around the reacting bonds alone. A slab's gap and edges are those of the whole thin slab at its k-points, surface states and underside included, so they aren't the material's own. Those points omit Γ, so they can overstate even the slab's gap, and serve only to compare states. Where a molecule has no bound empty level, its LUMO is a state of its box. The dipole is the whole cell's, and is positive where its positive end is on top.", "in_order": [{"state": "the surface before the step", "is": "a minimum", "energy_eV": 0.0, "lengths_Å": {"In49–P43": 2.55, "In49–P55": 2.63, "In49–P59": 2.52}, "stiff_vibrations_per_cm": [2399], "bonded_neighbours_Å": {"P43": "In28 2.53, In39 2.55, In37 2.55, In49 2.55", "In49": "Cl61 2.38, P59 2.52, P43 2.55, P55 2.63", "P55": "H62 1.42, In51 2.54, In40 2.57, In49 2.63", "P59": "In53 2.49, In49 2.52, In38 2.54"}, "bader_charges_e": {"P43": -0.96, "In49": 1.14, "P55": -0.15, "P59": -0.81}, "gap_eV": {"r²SCAN+rVV10": 1.9, "HSE06-D3(BJ)": 2.28}, "band_edges_from_the_vacuum_eV": {"r²SCAN+rVV10": {"highest_filled": -5.94, "lowest_empty": -4.04}, "HSE06-D3(BJ)": {"highest_filled": -6.16, "lowest_empty": -3.87}}, "dipole_e_Å": -0.24}, {"state": "the surface after the step", "is": "a minimum", "stiff_vibrations_per_cm": [2332], "bonded_neighbours_Å": {"P43": "P59 2.29, In28 2.55, In37 2.58, In39 2.77", "P55": "H62 1.43, In51 2.50, In40 2.55", "P59": "P43 2.29, In53 2.58, In38 2.71"}, "bader_charges_e": {"P43": -0.69, "P55": -0.04, "P59": -0.42}, "gap_eV": {"r²SCAN+rVV10": 1.54, "HSE06-D3(BJ)": 1.95}, "band_edges_from_the_vacuum_eV": {"r²SCAN+rVV10": {"highest_filled": -5.6, "lowest_empty": -4.07}, "HSE06-D3(BJ)": {"highest_filled": -5.8, "lowest_empty": -3.85}}, "dipole_e_Å": 0.04, "other_bonds_since_the_reactants": "P43–P59 formed"}, {"state": "the leaving gas", "is": "a molecule of InCl", "bonded_neighbours_Å": {"In49": "Cl61 2.41"}, "bader_charges_e": {"In49": 0.68}, "homo_lumo_gap_eV": {"r²SCAN+rVV10": 4.3, "HSE06-D3(BJ)": 4.72}}]}, "structures": {"about": "Positions in Å of the reacting groups and the atoms that hold them, with the vacuum along +z. The minima and saddles are r²SCAN+rVV10's. The slab is periodic in its plane, so two bonded atoms may be printed a cell apart.", "the surface before the step": "In28 4.14 11.77 10.41; In37 2.10 8.81 12.55; In38 2.11 14.65 12.56; In39 6.20 8.81 12.59; In40 6.22 14.77 12.41; P43 4.15 10.32 12.48; In49 3.94 11.82 14.54; In51 8.51 12.09 14.11; In53 0.03 12.20 14.18; P55 6.21 13.13 14.40; P59 2.07 13.48 14.82; Cl61 4.21 10.41 16.44; H62 6.35 14.00 15.52", "the surface after the step": "In28 4.12 11.79 10.37; In37 2.04 8.80 12.47; In38 2.35 14.44 12.49; In39 6.07 9.09 12.75; In40 6.38 14.61 12.57; P43 3.80 10.68 12.65; In51 8.77 12.22 14.15; In53 0.39 11.99 13.97; P55 6.54 13.22 14.71; P59 2.95 12.30 14.04; H62 7.12 14.32 15.40"}, "run_times": ["search for the lowest product with the learned potential PET-MAD and D3(BJ), 2 runs (62 atoms): 73 to 92 s each on 16 vCPUs (Intel Xeon).", "r²SCAN+rVV10 relaxation, with the learned potential PET-MAD choosing the steps, 7 runs (60 to 62 atoms): 28 to 302 s each on 16 vCPUs (AMD EPYC, Intel Xeon).", "r²SCAN+rVV10 single point, with a search for lower electronic states, 8 runs (60 to 62 atoms): 65 to 328 s each on 16 vCPUs (AMD EPYC, Intel Xeon, Intel Xeon Platinum 8488C).", "r²SCAN+rVV10 relaxation of a molecule in the DFT code, with the learned potential PET-MAD choosing the steps, 2 runs (2 atoms): 11 to 81 s each on 8 vCPUs (AMD EPYC, Intel Xeon).", "r²SCAN+rVV10 single point of a molecule in the DFT code, with a search for lower electronic states, 2 runs (2 atoms): 14 to 109 s each on 8 vCPUs (AMD EPYC, Intel Xeon).", "relaxations with the learned potential PET-MAD and D3(BJ) (62 atoms): 56 s on 8 vCPUs (Intel Xeon).", "search for the step's paths with the learned potential PET-MAD and D3(BJ), 2 runs (62 atoms): 591 to 598 s each on 16 vCPUs (AMD EPYC, Intel Xeon).", "starts for a second search with the learned potential PET-MAD and D3(BJ), 2 runs (62 atoms): 87 to 89 s each on 8 vCPUs (AMD EPYC).", "searches for saddles and their ends with a learned potential, and not DFT, 2 runs (62 atoms): 13 to 27 s each on one shared H100.", "single points on a second search's paths with the learned potential PET-MAD and D3(BJ), 2 runs (62 atoms): 27 to 36 s each on 4 vCPUs (Intel Xeon).", "r²SCAN+rVV10 search for saddles and their ends in the DFT code, with the learned potential PET-MAD choosing the steps, 2 runs (62 atoms): 20,274 to 21,057 s each on 16 vCPUs (AMD EPYC).", "first guesses at the step's saddles with the learned potential PET-MAD and D3(BJ) (62 atoms): 114 s on 16 vCPUs (AMD EPYC).", "relaxations with a learned potential, and not DFT (60 atoms): 8 s on one shared H100.", "checks of the proposed structures with the learned potential PET-MAD and D3(BJ) (62 atoms): 20 s on 8 vCPUs (AMD EPYC).", "rev-vdW-DF2 single point of a molecule in the DFT code, with a search for lower electronic states (2 atoms): 14 s on 8 vCPUs (AMD EPYC).", "RPBE single point of a molecule in the DFT code, with a search for lower electronic states (2 atoms): 9 s on 8 vCPUs (AMD EPYC).", "HSE06-D3(BJ) single point of a molecule in the DFT code, with a search for lower electronic states (2 atoms): 25 s on 8 vCPUs (AMD EPYC).", "ωB97M-V single point of a molecule in the DFT code, with a search for lower electronic states (2 atoms): 28 s on 8 vCPUs (AMD EPYC).", "rev-vdW-DF2 single point, with a search for lower electronic states, 2 runs (60 to 62 atoms): 65 to 75 s each on 16 vCPUs (AMD EPYC).", "RPBE single point, with a search for lower electronic states, 2 runs (60 to 62 atoms): 35 to 62 s each on 16 vCPUs (AMD EPYC, Intel Xeon).", "HSE06-D3(BJ) single point, with a search for lower electronic states, 2 runs (60 to 62 atoms): 18 to 19 s each on one H100.", "ωB97M-V single point, with a search for lower electronic states, 2 runs (60 to 62 atoms): 55 to 65 s each on one H100.", "r²SCAN+rVV10 force constants by finite differences in the DFT code, 2 runs (60 to 62 atoms): 710 to 2,320 s each on 16 vCPUs (AMD EPYC, Intel Xeon Platinum 8488C).", "r²SCAN+rVV10 force constants by finite differences in the DFT code (2 atoms): 37 s on 8 vCPUs (AMD EPYC)."]}